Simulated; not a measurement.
{"case": "Pt in place of Er at the interface of Er₃Si₅(0001) on Si(111)", "method": "The results below are calculated by density functional theory, and not measured. Each follows the name of its functional. The learned potential PET-MAD relaxed 120 starting structures. From its lowest and undistorted sites, r²SCAN in our DFT code (PAW, 500 eV, Gaussian smearing of 0.1 eV) relaxed 15 to 0.02 eV/Å on a shifted 3×2 k-mesh, and gave the listed sites' values on 6×4. The slab has a dipole correction. Its two ends are held, at the distance that PET-MAD's relaxation or else the clean cell gave, unless r²SCAN's stress across it was over 0.3 GPa and so reset that. HSE06, also in our DFT code, ran on the whole cell at r²SCAN's structures. Its value is its difference from r²SCAN on 2×1, added to r²SCAN's. Band edges are the bulk crystal's in the same functional, placed in the cell by the potential at its atoms. For the lower density, only each region's lowest site, and any undistorted rival of a distorted one, were relaxed again by r²SCAN in a wider cell, with spin where they had it and values on 3×3. The meshes leave a change of under about 0.03 eV between the densities unresolved. Er is trivalent, with its 4f shell in the core, and PET-MAD was given Y in its place. A site has spin only where a moment is given. Nothing has spin–orbit coupling.", "check_against_measurements": "This method failed its check against measurements: r²SCAN missed 14 segregation and partition energies at silicides and germanides by 0.46 eV (root mean square), against 0.28 eV for guessing zero, though nearly all of those rest on one study each and about half weren't at equilibrium. Its shifts at the lowest site missed 22 measured changes in the effective barrier, mostly at unknown densities of dopant, by 0.26 eV, against 0.29 eV for guessing no change, and had the right sign for only 11 of the 15 that were 0.1 eV or more. No measurement tested the segregation energy from the semiconductor's interior, which site is lowest, the barriers themselves, or any value in HSE06 or at the lower density.", "numerical_checks": "In 24 cases at contacts, r²SCAN single points in VASP came within 0.08 eV of our DFT code's for one segregation energy each and any shift, and a finer k-mesh moved those by up to 0.04 eV. A longer search found no lower site for that energy but for a form of Se in Si that only a dense sheet can take. A slab thinner by a fifth moved four dopants' energies at one contact by up to 0.07 eV from the semiconductor's interior and 0.13 eV from the metal's.", "limits": "This is one ordered interface at 0 K, with one dopant atom in each cell. It has no steps, dislocations, vacancies, clusters or second phases, which can dominate a real sample, and nothing tests whether so much of the dopant would dissolve.", "interface": "Calculated figures here are r²SCAN's, unless another method is named. Er₃Si₅ (AlB₂ type with ordered vacancies, space group P-62m, with a = 6.52 and c = 4.12 Å before straining) is laid with its (0001) face on Si(111), and its [−1 0 1 0] direction along the semiconductor's [1 0 −1]. The semiconductor has r²SCAN's own lattice, and the contact is strained to fit it, by +2.2% both along that direction and across it. This orientation was picked because it fits a small cell, and needn't be the one in which a real film grows. The Si ends in a plane of 6 Si. The next plane has 6 Er, and the one over it 10 Si. The bonds from the semiconductor to the contact, up to 1.2 times the sum of the covalent radii, are 24 Si–Er of 2.98 to 3.06 Å. The slab has 29 Å of the semiconductor under 14 Å of the contact. The contact's far face is held on the strained crystal's sites, and is bare. Hydrogen closes every bond of the semiconductor's far face. The learned potential PET-MAD searched over where each crystal ends and how the two lie, with single atoms of Er and Si added or removed, and r²SCAN relaxed 4 of its lowest structures. The lowest of those was taken. Short anneals with that potential then found no lower arrangement of the same atoms. Er has its 4f shell in the core, and in that search the learned potential treated it as yttrium. The search may have missed a lower structure, and kept only abrupt ones, so any mixing or further reaction of the two crystals is left out. The structure wasn't compared with a measured one.", "definitions": "The segregation energy is that of the cell with Pt on the lowest site found at the interface, less that with it on the lowest found in one side's interior, both in place of Er. It is negative where the dopant prefers the interface, which reaches from about 3.1 Å under the boundary to 4.0 Å over it. The boundary is the height at which Si, below, meets Er₃Si₅. The energies in sites count from that lowest site at the interface. Every cell is neutral and has one dopant, so in an interior too the dopants form a sheet. Its carriers can pass to the other side, 1 to 2 nm away, so that reference isn't a bulk crystal's at a set Fermi level. The shift is the doped cell's barrier for electrons less the clean cell's, from the electrostatic potential at the deep atoms of each side, so that it includes any band bending in the first 1 to 2 nm. The barrier for holes changes by as much the other way. A barrier lies between the Fermi level and a band edge of bulk Si, and is negative where the Fermi level is in that band. Pt was also tried in place of Si or as an interstitial, with DFT only where the potential put that near the lowest. Sites that replace different atoms are compared at the chemical potentials that the crystals Si and Er₃Si₅ set.", "warnings": ["HSE06 had a coarse k-mesh here, on which other contacts' shifts were up to about 0.1 eV off.", "Some of these results are doubtful; see the notes after them."], "dopant_density_in_1e14_per_cm2": 1.3, "segregation_energy_eV": {"from the interior of Er₃Si₅": {"r2SCAN": 0.12, "HSE06": 0.16}}, "electron_barrier_shift_eV": {"r2SCAN": 0.16, "HSE06": 0.18}, "lowest_site_at_the_interface": {"relaxed_in": "r2SCAN", "place": "the first atomic layer of Er₃Si₅", "sort": "in place of Er", "height_over_the_boundary_A": 1.0, "neighbours": "4 Si at 2.44 to 2.77 Å and 2 Er at 2.89 to 2.96 Å", "replaces_atom": 127, "moved_off_that_site_A": 1.3}, "barriers_eV": {"r2SCAN": {"clean": {"for electrons": 0.1, "for holes": 0.68}, "doped": {"for electrons": 0.26, "for holes": 0.52}}, "HSE06": {"clean": {"for electrons": 0.18, "for holes": 0.97}, "doped": {"for electrons": 0.36, "for holes": 0.79}}}, "at_a_lower_density_in_r2SCAN": {"dopant_density_in_1e14_per_cm2": 0.65, "segregation_energy_eV": {"from the interior of Er₃Si₅": 0.16}, "electron_barrier_shift_eV": 0.09, "neighbours_at_the_interface": "4 Si at 2.45 to 2.69 Å and 2 Er at 2.92 to 2.93 Å"}, "over_all_sorts_of_site_in_r2SCAN": {"lowest_sort": {"at the interface": "as an interstitial", "inside Si": "in place of Si", "inside Er₃Si₅": "in place of Si"}, "segregation_energy_eV": {"from the interior of Si": -2.64, "from the interior of Er₃Si₅": -0.16}, "electron_barrier_shift_eV": -0.03}, "sites": [{"relaxed_in": "r2SCAN", "place": "the interior of Si", "sort": "in place of Si", "height_over_the_boundary_A": -14.5, "neighbours": "4 Si at 2.32 to 2.33 Å", "replaces_atom": 52, "counts_as_the_interface": false, "energy_eV": {"r2SCAN": 0.45}, "raises_the_upper_ends_levels_against_the_lowers_by_eV": {"r2SCAN": -0.31}}, {"relaxed_in": "r2SCAN", "place": "the first atomic layer of Er₃Si₅", "sort": "in place of Er", "height_over_the_boundary_A": 1.0, "neighbours": "4 Si at 2.44 to 2.77 Å and 2 Er at 2.89 to 2.96 Å", "replaces_atom": 127, "moved_off_that_site_A": 1.3, "counts_as_the_interface": true, "energy_eV": {"r2SCAN": 0.0, "HSE06": 0.0}, "electron_barrier_shift_eV": {"r2SCAN": 0.16, "HSE06": 0.18}}, {"relaxed_in": "r2SCAN", "place": "the interface", "sort": "as an interstitial", "height_over_the_boundary_A": 3.0, "neighbours": "3 Si at 2.28 to 2.29 Å and 6 Er at 3.01 to 3.07 Å", "counts_as_the_interface": true, "energy_eV": {"r2SCAN": -2.19, "HSE06": -2.25}, "electron_barrier_shift_eV": {"r2SCAN": -0.03, "HSE06": -0.03}}, {"relaxed_in": "r2SCAN", "place": "the interior of Er₃Si₅", "sort": "in place of Si", "height_over_the_boundary_A": 7.1, "neighbours": "3 Si at 2.39 Å and 6 Er at 2.96 to 2.98 Å", "replaces_atom": 152, "counts_as_the_interface": false, "energy_eV": {"r2SCAN": -1.85}}, {"relaxed_in": "r2SCAN", "place": "the interior of Er₃Si₅", "sort": "in place of Si", "height_over_the_boundary_A": 7.1, "neighbours": "3 Si at 2.32 to 2.38 Å and 6 Er at 3.00 to 3.05 Å", "replaces_atom": 149, "largest_move_of_another_atom_A": 1.3, "counts_as_the_interface": false, "energy_eV": {"r2SCAN": -2.03}}, {"relaxed_in": "r2SCAN", "place": "the interior of Er₃Si₅", "sort": "in place of Er", "height_over_the_boundary_A": 9.1, "neighbours": "4 Si at 2.48 to 2.49 Å and 2 Er at 2.97 Å", "replaces_atom": 156, "moved_off_that_site_A": 1.4, "counts_as_the_interface": false, "energy_eV": {"r2SCAN": -0.12, "HSE06": -0.16}}], "change_in_an_electrons_potential_energy": {"about": "In r²SCAN, with the dopant on that lowest site: the median over the other atoms in slices of 4 Å, against the deep atoms of Si.", "height_over_the_boundary_A": [-30, -27, -23, -18, -14, -10, -6, -1, 2, 6, 10, 14], "eV": [0.0, 0.0, 0.0, 0.0, 0.0, 0.01, 0.0, 0.0, -0.08, -0.12, -0.15, -0.16]}, "structures": {"about": "Cartesian positions in Å, both relaxed in r²SCAN. The doped one has the lowest site at the interface, and began from PET-MAD's relaxed structure. Atoms count from 1.", "cell": [[0.0, 6.6678, 0.0], [-11.5489, 0.0, 0.0], [0.0, 0.0, 59.832]], "boundary_z": 38.17, "held_atoms": [1, 2, 8, 9, 15, 16, 22, 23, 29, 30, 36, 37, 43, 44, 45, 46, 47, 48, 162, 163, 164, 165, 166, 167, 168, 169, 183, 184, 185, 186, 187, 188, 189, 190], "clean": ["Si -1.924 3.334 7.995", "Si 0.001 4.446 8.755", "Si 0.000 4.446 11.109", "Si -9.624 5.557 11.896", "Si -9.624 5.557 14.252", "Si -7.699 0.000 15.038", "Si -7.699 0.000 17.395", "Si -3.849 0.000 7.995", "Si -1.924 1.112 8.755", "Si -1.924 1.112 11.109", "Si 0.000 2.223 11.896", "Si 0.000 2.223 14.252", "Si -9.624 3.334 15.038", "Si -9.624 3.333 17.395", "Si -9.623 3.334 7.995", "Si -7.699 4.446 8.755", "Si -7.699 4.446 11.109", "Si -5.774 5.557 11.896", "Si -5.774 5.557 14.252", "Si -3.849 0.000 15.038", "Si -3.849 0.000 17.395", "Si 0.001 0.000 7.995", "Si -9.623 1.112 8.755", "Si -9.624 1.112 11.109", "Si -7.699 2.223 11.896", "Si -7.699 2.223 14.252", "Si -5.774 3.334 15.038", "Si -5.774 3.333 17.395", "Si -5.774 3.334 7.995", "Si -3.849 4.446 8.755", "Si -3.849 4.446 11.109", "Si -1.924 5.557 11.896", "Si -1.924 5.557 14.252", "Si 0.000 0.000 15.038", "Si 0.000 0.000 17.395", "Si -7.699 0.000 7.995", "Si -5.774 1.112 8.755", "Si -5.774 1.112 11.109", "Si -3.849 2.223 11.896", "Si -3.849 2.223 14.252", "Si -1.925 3.334 15.038", "Si -1.925 3.333 17.395", "H -1.925 3.335 6.500", "H -3.849 0.000 6.500", "H -9.623 3.334 6.500", "H 0.000 0.001 6.500", "H -5.774 3.334 6.500", "H -7.699 0.000 6.500", "Si -5.774 1.110 18.181", "Si -5.774 1.111 20.538", "Si -3.850 2.221 21.324", "Si -3.850 2.221 23.681", "Si -1.925 3.332 24.467", "Si -1.925 3.333 26.825", "Si 0.000 4.443 27.610", "Si 0.000 4.443 29.968", "Si -9.625 5.554 30.754", "Si -7.699 4.444 18.181", "Si -7.699 4.444 20.538", "Si -5.774 5.555 21.324", "Si -5.775 5.555 23.681", "Si -3.850 -0.002 24.467", "Si -3.850 -0.002 26.825", "Si -1.925 1.110 27.611", "Si -1.925 1.110 29.968", "Si 0.000 2.220 30.754", "Si -1.925 1.111 18.181", "Si -1.925 1.111 20.538", "Si 0.000 2.221 21.324", "Si 0.000 2.221 23.682", "Si -9.624 3.332 24.467", "Si -9.624 3.332 26.825", "Si -7.700 4.444 27.610", "Si -7.700 4.444 29.968", "Si -5.775 5.554 30.754", "Si -3.850 4.444 18.181", "Si -3.850 4.444 20.538", "Si -1.925 5.555 21.324", "Si -1.925 5.555 23.681", "Si 0.000 -0.002 24.467", "Si 0.000 -0.002 26.825", "Si -9.624 1.109 27.611", "Si -9.624 1.109 29.968", "Si -7.700 2.221 30.752", "Si -9.624 1.110 18.181", "Si -9.624 1.111 20.538", "Si -7.699 2.221 21.324", "Si -7.699 2.221 23.681", "Si -5.775 3.332 24.467", "Si -5.775 3.332 26.825", "Si -3.850 4.443 27.610", "Si -3.850 4.443 29.968", "Si -1.925 5.554 30.752", "Si 0.000 4.444 18.181", "Si 0.000 4.444 20.538", "Si -9.624 5.555 21.324", "Si -9.624 5.555 23.682", "Si -7.699 -0.001 24.467", "Si -7.699 -0.001 26.825", "Si -5.775 1.109 27.611", "Si -5.775 1.109 29.968", "Si -3.850 2.220 30.754", "Si -9.625 5.554 33.113", "Si -7.700 -0.002 33.888", "Si -7.700 0.003 36.228", "Si -5.781 1.114 37.136", "Si 0.000 2.220 33.113", "Si -9.624 3.330 33.888", "Si -9.623 3.334 36.231", "Si -7.700 4.441 37.131", "Si -5.775 5.554 33.113", "Si -3.849 6.664 33.888", "Si -3.849 6.668 36.231", "Si -1.926 1.107 37.131", "Si -7.700 2.220 33.110", "Si -5.776 3.330 33.888", "Si -5.777 3.334 36.231", "Si -3.844 4.448 37.136", "Si -1.925 5.554 33.110", "Si -0.002 6.664 33.888", "Si -0.002 6.668 36.231", "Si -9.619 1.114 37.136", "Si -3.850 2.220 33.113", "Si -1.925 3.332 33.888", "Si -1.926 3.336 36.228", "Si -0.007 4.448 37.136", "Er -11.511 0.023 39.209", "Er -3.890 0.024 39.209", "Er -1.926 3.289 39.208", "Si -9.347 1.273 41.216", "Si -6.054 1.273 41.216", "Si -1.926 0.789 41.214", "Si -3.851 2.220 41.129", "Si -0.001 2.220 41.129", "Er -11.434 0.065 43.206", "Er -3.966 0.065 43.206", "Er -1.926 3.200 43.209", "Er -5.736 3.358 39.209", "Er -9.664 3.357 39.209", "Er -7.700 6.623 39.208", "Si -3.572 4.607 41.216", "Si -0.280 4.607 41.216", "Si -7.700 4.123 41.214", "Si -9.625 5.554 41.129", "Si -5.775 5.554 41.129", "Er -5.660 3.399 43.206", "Er -9.741 3.399 43.206", "Er -7.700 6.534 43.209", "Si -9.352 1.268 45.236", "Si -6.048 1.268 45.236", "Si -1.926 0.802 45.242", "Si -3.853 2.220 45.224", "Si 0.001 2.220 45.224", "Er -11.441 0.059 47.251", "Er -3.960 0.059 47.251", "Er -1.926 3.209 47.247", "Si -9.345 1.273 49.281", "Si -6.056 1.273 49.281", "Si -1.926 0.784 49.284", "Si -3.853 2.217 49.299", "Si 0.000 2.217 49.299", "Er -11.448 0.056 51.309", "Er -3.954 0.056 51.309", "Er -1.926 3.212 51.309", "Si -9.344 1.270 53.332", "Si -6.057 1.270 53.332", "Si -1.926 0.783 53.332", "Si -3.851 2.219 53.332", "Si -0.002 2.219 53.332", "Si -3.578 4.602 45.236", "Si -0.274 4.602 45.236", "Si -7.701 4.136 45.242", "Si -9.627 5.554 45.224", "Si -5.773 5.553 45.224", "Er -5.667 3.393 47.251", "Er -9.734 3.393 47.251", "Er -7.701 6.543 47.247", "Si -3.571 4.607 49.281", "Si -0.282 4.607 49.281", "Si -7.701 4.118 49.284", "Si -9.627 5.551 49.299", "Si -5.774 5.551 49.299", "Er -5.673 3.390 51.309", "Er -9.728 3.390 51.309", "Er -7.701 6.546 51.309", "Si -3.570 4.604 53.332", "Si -0.283 4.604 53.332", "Si -7.701 4.117 53.332", "Si -9.626 5.553 53.332", "Si -5.776 5.553 53.332"], "doped": ["Si -1.924 3.334 7.963", "Si 0.001 4.446 8.723", "Si -0.001 4.445 11.079", "Si -9.625 5.556 11.866", "Si -9.627 5.555 14.224", "Si -7.702 -0.002 15.011", "Si -7.704 -0.003 17.369", "Si -3.849 0.000 7.963", "Si -1.924 1.112 8.723", "Si -1.926 1.111 11.079", "Si -0.001 2.222 11.866", "Si -0.003 2.221 14.224", "Si -9.627 3.332 15.011", "Si -9.629 3.331 17.369", "Si -9.623 3.334 7.963", "Si -7.699 4.446 8.723", "Si -7.701 4.445 11.079", "Si -5.776 5.556 11.866", "Si -5.777 5.555 14.224", "Si -3.853 -0.002 15.011", "Si -3.854 -0.003 17.369", "Si 0.001 0.000 7.963", "Si -9.623 1.112 8.723", "Si -9.625 1.111 11.079", "Si -7.701 2.222 11.866", "Si -7.702 2.221 14.224", "Si -5.778 3.332 15.011", "Si -5.779 3.331 17.369", "Si -5.774 3.334 7.963", "Si -3.849 4.446 8.723", "Si -3.851 4.445 11.079", "Si -1.926 5.556 11.866", "Si -1.928 5.555 14.224", "Si -0.003 -0.002 15.011", "Si -0.005 -0.003 17.369", "Si -7.699 0.000 7.963", "Si -5.774 1.112 8.723", "Si -5.776 1.111 11.079", "Si -3.851 2.222 11.866", "Si -3.853 2.221 14.224", "Si -1.928 3.332 15.011", "Si -1.929 3.331 17.369", "H -1.924 3.335 6.468", "H -3.849 0.000 6.468", "H -9.623 3.334 6.468", "H 0.000 0.001 6.468", "H -5.774 3.334 6.468", "H -7.699 0.000 6.468", "Si -5.779 1.108 18.156", "Si -5.781 1.107 20.514", "Si -3.856 2.217 21.301", "Si -3.858 2.216 23.659", "Si -1.933 3.326 24.446", "Si -1.934 3.324 26.805", "Si -0.011 4.438 27.588", "Si -0.011 4.437 29.945", "Si -9.634 5.547 30.727", "Si -7.704 4.442 18.156", "Si -7.706 4.441 20.514", "Si -5.781 5.551 21.302", "Si -5.782 5.551 23.660", "Si -3.859 -0.006 24.449", "Si -3.860 -0.007 26.808", "Si -1.935 1.102 27.596", "Si -1.936 1.099 29.957", "Si -0.013 2.218 30.735", "Si -1.930 1.107 18.156", "Si -1.931 1.106 20.514", "Si -0.007 2.218 21.300", "Si -0.008 2.217 23.658", "Si -9.633 3.328 24.444", "Si -9.634 3.327 26.802", "Si -7.709 4.437 27.587", "Si -7.711 4.437 29.943", "Si -5.785 5.544 30.730", "Si -3.855 4.442 18.156", "Si -3.856 4.441 20.514", "Si -1.932 5.551 21.302", "Si -1.934 5.550 23.661", "Si -0.009 -0.006 24.445", "Si -0.011 -0.007 26.803", "Si -9.636 1.105 27.588", "Si -9.640 1.104 29.946", "Si -7.721 2.217 30.737", "Si -9.629 1.108 18.156", "Si -9.630 1.107 20.514", "Si -7.705 2.218 21.301", "Si -7.707 2.217 23.659", "Si -5.782 3.327 24.447", "Si -5.782 3.326 26.805", "Si -3.857 4.437 27.593", "Si -3.856 4.436 29.952", "Si -1.931 5.542 30.749", "Si -0.005 4.442 18.156", "Si -0.007 4.441 20.514", "Si -9.631 5.552 21.301", "Si -9.632 5.551 23.659", "Si -7.707 -0.006 24.446", "Si -7.709 -0.006 26.804", "Si -5.786 1.105 27.596", "Si -5.790 1.104 29.956", "Si -3.862 2.213 30.738", "Si -9.643 5.554 33.083", "Si -7.712 -0.014 33.853", "Si -7.724 0.017 36.193", "Si -5.789 1.079 37.112", "Si -0.015 2.208 33.094", "Si -9.660 3.343 33.887", "Si -9.670 3.339 36.241", "Si -7.722 4.451 37.099", "Si -5.786 5.540 33.087", "Si -3.856 6.646 33.859", "Si -3.867 6.623 36.198", "Si -1.927 0.975 37.164", "Si -7.735 2.217 33.098", "Si -5.801 3.313 33.860", "Si -5.825 3.299 36.203", "Si -3.906 4.392 37.080", "Si -1.917 5.541 33.114", "Si 0.003 6.668 33.896", "Si 0.027 6.681 36.255", "Si -9.613 1.128 37.143", "Si -3.865 2.207 33.098", "Si -1.937 3.307 33.888", "Si -1.955 3.262 36.239", "Si -0.105 4.501 37.159", "Pt -12.575 -0.711 39.171", "Er -3.918 -0.082 39.173", "Er -1.999 3.237 39.165", "Si -9.319 1.330 41.221", "Si -6.057 1.253 41.199", "Si -1.809 0.624 41.097", "Si -3.801 2.087 41.111", "Si -0.016 2.250 41.064", "Er -11.419 0.105 43.245", "Er -3.933 0.022 43.175", "Er -1.931 3.204 43.199", "Er -5.724 3.347 39.216", "Er -9.710 3.396 39.182", "Er -7.733 6.603 39.190", "Si -3.683 4.489 41.223", "Si -0.374 4.707 41.168", "Si -7.771 4.161 41.228", "Si -9.697 5.617 41.063", "Si -5.830 5.545 41.127", "Er -5.673 3.367 43.189", "Er -9.774 3.419 43.217", "Er -7.724 6.535 43.208", "Si -9.357 1.280 45.247", "Si -6.040 1.255 45.227", "Si -1.922 0.809 45.225", "Si -3.859 2.209 45.209", "Si -0.001 2.228 45.236", "Er -11.441 0.064 47.249", "Er -3.961 0.055 47.242", "Er -1.932 3.201 47.244", "Si -9.348 1.271 49.283", "Si -6.055 1.270 49.282", "Si -1.929 0.789 49.284", "Si -3.855 2.217 49.297", "Si -0.002 2.218 49.300", "Er -11.448 0.056 51.309", "Er -3.954 0.056 51.309", "Er -1.926 3.212 51.309", "Si -9.344 1.270 53.332", "Si -6.057 1.270 53.332", "Si -1.926 0.783 53.332", "Si -3.851 2.219 53.332", "Si -0.001 2.219 53.332", "Si -3.577 4.590 45.228", "Si -0.285 4.612 45.223", "Si -7.707 4.128 45.225", "Si -9.630 5.561 45.230", "Si -5.775 5.540 45.205", "Er -5.664 3.391 47.242", "Er -9.738 3.398 47.253", "Er -7.700 6.543 47.242", "Si -3.570 4.609 49.279", "Si -0.277 4.605 49.278", "Si -7.698 4.115 49.280", "Si -9.625 5.551 49.298", "Si -5.774 5.548 49.294", "Er -5.673 3.390 51.309", "Er -9.728 3.390 51.309", "Er -7.701 6.546 51.309", "Si -3.570 4.604 53.332", "Si -0.283 4.604 53.332", "Si -7.701 4.117 53.332", "Si -9.626 5.553 53.332", "Si -5.776 5.553 53.332"]}, "notes_on_the_results": {"warnings": ["At the interface r²SCAN puts Pt 2.19 eV lower as an interstitial, so the main values aren't those of its lowest site.", "Inside Er₃Si₅, r²SCAN puts Pt 1.91 eV lower in place of Si, so the main value from there isn't counted from its lowest site.", "3 of the relaxed structures had rearranged the cell in a way that also lowers the clean one, and were set aside. So the clean structure isn't the lowest of its composition."]}, "run_times": ["r²SCAN relaxation in our DFT code, 22 runs (190 to 191 atoms): 165 to 442 s each on 16 vCPUs (AMD EPYC).", "search of the dopant's sites with the learned potential PET-MAD (190 atoms): 459 s on 16 vCPUs (AMD EPYC).", "r²SCAN single point in our DFT code, 14 runs (2 to 191 atoms): 3 to 618 s each on 16 vCPUs (AMD EPYC).", "HSE06 single point in our DFT code, 4 runs (190 to 191 atoms): 1,844 to 2,774 s each on 60 vCPUs (Intel Xeon).", "HSE06 single point in our DFT code (2 atoms): 7 s on 16 vCPUs (AMD EPYC).", "HSE06 single point in our DFT code (8 atoms): 41 s on 16 vCPUs (AMD EPYC).", "r²SCAN relaxation in our DFT code, 3 runs (380 atoms): 368 to 486 s each on 32 vCPUs (AMD EPYC).", "r²SCAN single point in our DFT code, 3 runs (380 atoms): 301 to 515 s each on 32 vCPUs (AMD EPYC).", "r²SCAN band edges of a bulk crystal in our DFT code, 2 runs (2 atoms): 5 s each on 16 vCPUs (AMD EPYC).", "HSE06 band edges of a bulk crystal in our DFT code (2 atoms): 7 s on 16 vCPUs (AMD EPYC)."]}